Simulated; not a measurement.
{"formula": "LaAuH", "space_group": "P4/nmm", "property": "optical response and colour of a metal", "method": {"name": "r²SCAN", "program": "dft", "known_error": "In our tests on 21 metals, its reflectance near 633 nm missed the measured one by 4 percentage points in the median, but by 19 to 28 in copper, TiN and AuAl₂, and in an earlier test by 38 in VN."}, "notes": ["The spectrum is that of independent particles, without local fields or spin–orbit coupling. The free electrons' damping isn't calculated, but taken as 0.1 eV. The transitions between bands are smeared by 0.1 eV, and their lifetimes, which would smooth peaks and dips, are left out.", "A reflectance is a flat surface's at normal incidence, and the colour is that of its mirror reflection in daylight. They and ε are means over polarisations. The film is free-standing and has that mean ε, and the sunlight is AM1.5G. The sphere is far smaller than the wavelength, and a value for a range is a mean over photon energy. The dip is the lowest clear local minimum from 390 to 750 nm, and its place is only rough.", "r²SCAN puts the filled d bands of Au too high, so any transitions from them begin too low, in a true metal by some tenths of an eV. r²SCAN misplaces the f levels of La, so the transitions from or to them are unreliable.", "The lowest plasmon is taken as the first energy at which ε₁ rises through zero with an ε₂ under 2, or under 5 if that zero is sharp. The strongest peak of energy loss can lie far higher. Over 8 eV ε₁ often grazes zero, so the plasmon can be many eV wide, and another zero could have counted. Its energy hasn't been tested against measurement."], "values": {"unscreened_plasma_energy_of_free_electrons_eV": 3.9, "polarisation_of_plasmon_and_onset": "none, as they are those of the mean ε", "lowest_plasmon_eV": 11.41, "interband_onset_eV": null, "reflectance_percent": {"450 nm": 37, "550 nm": 30, "633 nm": 40, "650 nm": 42}, "permittivity_at_633_nm": {"ε1": 0.7, "ε2": 8.7}, "dip_in_reflectance": {"wavelength_nm": 550, "reflectance_percent": 30}, "interband_ε2": {"0.5 eV": 4.0, "0.75 eV": 13, "1 eV": 11, "1.25 eV": 10, "1.5 eV": 13, "2 eV": 7.9, "3 eV": 12, "5 eV": 5.8}, "colour_CIELAB": {"L*": 64, "a*": 10, "b*": -5, "C*": 11}, "sunlight_absorbed_by_an_opaque_piece_percent": 57, "daylight_through_a_10_nm_film_percent": 48, "width_of_hyperbolic_range_eV": 0.0, "absorption_of_a_small_sphere_in_water_um2_per_um3": {"400 to 700 nm": 17, "700 to 1350 nm": 9.2}, "mean_interband_ε2_from_800_to_2500_nm": 11}, "structure": {"origin_choice": 2, "cell": {"a": 3.958, "c": 7.432}, "sites": [["La", "2c", 0.25, 0.25, 0.1915], ["Au", "2c", 0.25, 0.25, 0.611], ["H", "2a", 0.75, 0.25, 0]], "relaxed_in": "r²SCAN", "starting_structure": "a calculated one from the Open Quantum Materials Database"}, "ground_state": {"method": "r²SCAN", "program": "dft", "energy_above_hull_meV_per_atom": 0, "magnetic_order": "none"}, "notes_on_the_results": {"notes": ["The mean ε₁ first rises through zero at 1.10 eV, but with an ε₂ of 11 that is too damped to count as a plasmon. The lowest zero that is sharp, or has little loss, is the plasmon at 11.41 eV. By axis, the lowest plasmons are: none under 8 eV (a zero at 1.18 eV is too damped) across c and 2.17 eV (a zero at 1.02 eV is too damped) along c.", "Up to 8 eV, the mean ε₂ of the transitions between bands has 5 peaks, of which the lowest in energy and the most prominent are 15 at 0.9 eV, 14 at 1.6 eV, 12 at 3.0 eV and 10 at 5.5 eV. It is already over 1 at 0.3 eV, the lowest energy that is looked at, so no onset is given. A clear window, in which it stays under 1 just above the plasmon, is looked for only where the plasmon lies under 5 eV.", "At 633 nm, by axis, ε is 3.3 + 8.3i across c and −4.6 + 9.5i along c. Depending on the polarisation, it reflects 33% across c and 54% along c, a contrast of 20 points by the unrounded values.", "Between 0.5 and 5 eV, a small sphere of it in water absorbs with its most prominent peak at 4.36 eV, where its cross-section for each volume is 50 μm² per μm³ and ε is 0.40 + 6.0i for the polarisation that absorbs most. The sphere's plasmon needs ε₁ near −3.5 and a small ε₂.", "From 1.75 eV to 2.17 eV, ε₁ is negative for one polarisation and positive for another, and that is the widest of several such stretches. But to count as hyperbolic it has to be larger in size than ε₂ in both, and no such range is 0.05 eV wide. Within that stretch it comes nearest at 2.01 eV, where ε is 3.7 + 7.9i across c and −3.6 + 8.0i along c."]}, "run_times": {"this_property": ["r²SCAN single point with independent-particle optics (6 atoms, 486 k-points, 91 bands, k·p interpolation between the k-points): 24 s on 4 vCPUs (AMD EPYC)."]}}